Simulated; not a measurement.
{"formula": "Ba2ZnAsN", "space_group": "P2_1/m", "property": "Seebeck coefficient against doping and temperature", "of": {"carriers": "electrons"}, "method": {"name": "Boltzmann equation at a constant relaxation time, on r²SCAN's bands with spin–orbit coupling and without rVV10", "program": "The DFT code and BoltzTraP2 26.3.1", "known_error": "In our tests on 18 doped crystals with gaps under 1 eV in r²SCAN, it missed 76 measured coefficients by 24 μV/K in the median, and nine in ten by under 100. Our checks add no k-points between the lines that a note describes, so a value can occasionally be off by several times what they show, above all where many bands cross near an edge, as in a supercell."}, "notes": ["Each mass is that of one parabolic band with as many electrons and the same conductivity or Seebeck coefficient. Those are of the electrons alone, and count the undoped crystal's own among them.", "The values without an axis are for grains of all orientations side by side. In so low a symmetry the axes are the conductivity's principal ones, which are found anew at each doping and temperature.", "While one sign of carrier conducts, the coefficient depends on how the relaxation time changes with energy, and not on its length. The second set of values has scattering in proportion to the density of states, which in doped crystals missed measurements by more, nearly always falling short, and sometimes had the wrong sign.", "The highest power factor is sought among the dopings of 10¹⁷ to 10²¹ per cm³ that give the coefficient the carriers' own sign, and leave the Fermi level within 0.5 eV of the gap.", "Doping only moves the Fermi level in the static crystal's bands, which is crude at 10²¹ per cm³. Phonon drag and polarons are left out, and whether the crystal can be so doped or so heated isn't calculated."], "caution": "Some of these results are doubtful; see the notes after them.", "structure": {"cell": {"a": 7.117, "b": 4.17, "c": 9.127, "beta": 108.38}, "sites": [["Ba", "2e", 0.1846, 0.25, 0.379], ["Ba", "2e", 0.2083, 0.25, 0.9636], ["Zn", "2e", 0.5405, 0.25, 0.7502], ["As", "2e", 0.6603, 0.25, 0.3015], ["N", "2e", 0.8237, 0.25, 0.8279]], "relaxed_in": "r²SCAN+rVV10", "starting_structure": "a calculated one from the Alexandria database"}, "values": {"net_doping_per_cm3": [1e+18, 1e+19, 1e+20, 1e+21], "seebeck_coefficient_microvolt_per_K": {"300 K": [-593, -395, -202, -53], "600 K": [-668, -472, -276, -97], "900 K": [-154, -497, -317, -130]}, "seebeck_coefficient_with_scattering_by_density_of_states_microvolt_per_K": {"300 K": [-562, -364, -174, -29], "600 K": [-627, -435, -239, -59], "900 K": [196, -426, -276, -89]}, "seebeck_coefficient_by_axis_microvolt_per_K": {"best conducting": {"300 K": [-582, -384, -191, -60], "600 K": [-655, -457, -260, -111], "900 K": [59, -498, -335, -148]}, "second": {"300 K": [-605, -407, -213, -45], "600 K": [-678, -486, -289, -82], "900 K": [-559, -493, -298, -107]}, "third": {"300 K": [-603, -405, -215, -55], "600 K": [-677, -481, -284, -93], "900 K": [-348, -504, -317, -121]}}, "conductivity_over_relaxation_time_1e18_per_ohm_m_s": {"300 K": [0.035, 0.35, 3.5, 34], "600 K": [0.035, 0.35, 3.5, 32], "900 K": [0.077, 0.33, 3.2, 29]}, "conductivity_over_relaxation_time_by_axis_1e18_per_ohm_m_s": {"best conducting": {"300 K": [0.053, 0.53, 5.2, 47], "600 K": [0.047, 0.47, 4.6, 46], "900 K": [0.14, 0.46, 4.4, 44]}, "second": {"300 K": [0.04, 0.4, 4.1, 42], "600 K": [0.044, 0.44, 4.4, 38], "900 K": [0.064, 0.41, 4.0, 33]}, "third": {"300 K": [0.011, 0.12, 1.2, 14], "600 K": [0.013, 0.13, 1.3, 13], "900 K": [0.024, 0.12, 1.2, 11]}}, "undoped_seebeck_coefficient_microvolt_per_K": {"600 K": 295, "900 K": 178}, "undoped_seebeck_coefficient_with_scattering_by_density_of_states_microvolt_per_K": {"600 K": 598, "900 K": 415}, "undoped_seebeck_coefficient_by_axis_microvolt_per_K": {"best conducting": {"600 K": 544, "900 K": 348}, "second": {"600 K": -401, "900 K": -295}, "third": {"600 K": -374, "900 K": -318}}, "undoped_conductivity_over_relaxation_time_1e18_per_ohm_m_s": {"600 K": 0.0028, "900 K": 0.08}, "undoped_conductivity_over_relaxation_time_by_axis_1e18_per_ohm_m_s": {"best conducting": {"600 K": 0.0062, "900 K": 0.18}, "second": {"600 K": 0.0016, "900 K": 0.044}, "third": {"600 K": 0.00067, "900 K": 0.019}}, "undoped_carriers_of_each_sign_per_cm3": {"600 K": 2.6e+16, "900 K": 8.1e+17}, "fermi_level_above_the_conduction_band_bottom_eV": {"300 K": [-0.12, -0.05, 0.02, 0.17], "600 K": [-0.28, -0.16, -0.03, 0.16], "900 K": [-0.44, -0.29, -0.1, 0.13]}, "conductivity_mass_in_electron_masses": {"300 K": [0.81, 0.81, 0.8, 0.82], "600 K": [0.82, 0.82, 0.82, 0.87], "900 K": [0.87, 0.87, 0.87, 0.96]}, "seebeck_mass_in_electron_masses": {"300 K": [2.2, 2.2, 2.1, 1.8], "600 K": [2.0, 2.0, 1.9, 1.7], "900 K": [1.8, 1.8, 1.8, 1.7]}, "highest_power_factor_over_relaxation_time_1e10_W_per_m_K2_s": {"300 K": 16, "600 K": 36, "900 K": 53}, "doping_at_that_power_factor_per_cm3": {"300 K": 2e+20, "600 K": 4e+20, "900 K": 6e+20}, "seebeck_coefficient_at_that_power_factor_microvolt_per_K": {"300 K": -146, "600 K": -157, "900 K": -168}, "gap_of_these_bands_eV": 0.9}, "ground_state": {"method": "r²SCAN+rVV10", "program": "dft", "energy_above_hull_meV_per_atom": 0, "magnetic_order": "none"}, "notes_on_the_results": {"notes": ["The undoped crystal's own electrons and holes change the coefficient by 10 μV/K or more up to 10¹⁹ per cm³ at 900 K, and the second set's often at heavier doping and lower temperature too. Those values hang on the gap, and on giving electrons and holes the same relaxation time. r²SCAN usually makes a gap too narrow. HSE06 gives these bands a gap of 1.31 eV.", "The bands have a gap of 0.90 eV, against a gap of 0.91 eV without spin–orbit coupling.", "Within 0.3 eV of their bottom, the conduction bands have minima at a point near k = (0.37, 0.48, −0.33) (one valley), at the zone-boundary point k = (0.5, 0.5, −0.5) (one valley, 0.01 eV higher) and at Γ (one valley, 0.04 eV higher). Here k is in the reciprocal axes of the conventional cell. Valleys with a barrier of under 15 meV between them count as one. Where two bands cross, the interpolation can make the crossing look like a valley.", "The sums count the calculated bands' states within 1.2 eV of the band edges, with BoltzTraP2's limit on the Fermi function's argument (fd._FD_XMAX) set to 60. For the second set, our script finds the mean squared velocity at each energy in bins of 0.005 meV, on up to eight randomly shifted k-meshes.", "BoltzTraP2 interpolated the bands from 2,335 k-points that symmetry leaves distinct, and misses further points near the edges by about 1 meV. The crystal's lattice planes lie up to 8.7 Å apart, so each k-point near a band edge was put on a line of 12 across the zone, at right angles to those planes. As a check, the sums were repeated with lines of half as many, and with a Fourier series that is smoother from one line to the next, each time with other random shifts. That changes the given tables of Seebeck coefficients and conductivities by 2% or less, with a coefficient's size taken as at least 86 μV/K and at most 500.", "The undoped values hang on the gap, and the coefficient above all on the assumption that electrons and holes have the same relaxation time. At 600 K they hold only for a perfect crystal, since a real one's defects can outnumber so few carriers. At 300 K so few carriers cross the gap that they aren't given.", "The remaining notes are on the crystal's structure and ground state.", "At its size, the gap in r²SCAN+rVV10 is typically 20 to 40% too narrow, by our tests, and can be under half the real one."]}, "run_times": {"this_property": ["r²SCAN single point, 2 runs (10 atoms): 11 s (36 k-points) and 15 s (144 k-points) on 4 vCPUs (AMD EPYC).", "r²SCAN single point with band energies (10 atoms, 96 k-points, bands at 154 k-points): 14 s on 16 vCPUs (AMD EPYC).", "r²SCAN single point with band energies (10 atoms, 96 k-points, bands at 36 k-points): 15 s on 4 vCPUs (AMD EPYC).", "r²SCAN+SOC single point with band energies, 4 runs (10 atoms, 72 k-points): from 23 s (bands at 46 k-points) to 65 s (bands at 262 k-points) on 16 vCPUs (AMD EPYC), summing to 2.4 min.", "r²SCAN+SOC single point with band energies, 7 runs (10 atoms, 72 k-points): from 46 s to 2.9 min (both of those: bands at 234 k-points) on 16 vCPUs (Intel Xeon), summing to 13 min.", "BoltzTraP2, band interpolation and Boltzmann transport (10 atoms, 10 bands, 2,335 irreducible k-points): 1.9 min on 16 vCPUs (AMD EPYC).", "BoltzTraP2, band interpolation and Boltzmann transport, 2 runs (10 atoms, 10 bands): 48 s (2,335 irreducible k-points) and 76 s (2,035 irreducible k-points) on 4 vCPUs (AMD EPYC).", "BoltzTraP2, band interpolation and search for valleys (10 atoms, 10 bands, 702 irreducible k-points): 20 s on 4 vCPUs (AMD EPYC).", "Together these used 4.8 vCPU-hours."]}}